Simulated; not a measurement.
{"formula": "CsNp3O9", "space_group": "P6/mmm", "property": "effective masses", "method": {"name": "r²SCAN without spin–orbit coupling or phonons, as the bare bands' conductivity masses, averaged over each edge's carriers at 300 K", "program": "The DFT code and BoltzTraP2 26.3.1"}, "notes": ["A carrier's mass is the harmonic mean over directions.", "The distance to the next band is the least at one k-point, among the states within 0.1 eV of the edge.", "The masses are averaged over magnetic domains.", "The moments are held in their order, which a real crystal may have lost at 300 K. Another order, even of nearly the same energy, can halve or double a heavy mass.", "In reality an actinide's 5f bands are much changed by spin–orbit coupling and by correlation, which are left out, so the figures for any edge that is made of them are only a rough guide.", "The remaining notes are on the crystal's structure and ground state.", "A partly filled 5f shell has several states in r²SCAN, and a calculation can end in one that is up to 0.1 eV per atom above the lowest, with another gap and another ranking of the magnetic orders.", "The ground state's moments on neptunium are the spins alone, without the orbital moments that spin–orbit coupling brings. The real moments on neptunium, and their order, may be quite different, or they may vanish.", "r²SCAN puts the filled 5f levels of neptunium too high and the empty ones too low, so the real gap may be much wider than r²SCAN's, as it was by 1.5 to 2 eV in our tests of three dioxides.", "The ground state's two gaps alone don't show whether spin–orbit coupling has inverted the bands.", "With spin–orbit coupling a gap in r²SCAN is usually too narrow, unless the bands are inverted, so it needn't be nearer the real one than the gap without.", "r²SCAN can choose the wrong magnetic order, or give one to a crystal that really has none."], "caution": "Some of these results are doubtful; see the notes after them.", "values": {"electron_mass_mₑ": 2.8, "electron_masses_by_direction_mₑ": {"in the ab plane": 3.6, "along c": 2.0}, "electron_density_of_states_mass_mₑ": 4.5, "effective_density_of_conduction_states_at_300_K_per_cm3": 2.4e+20, "distance_to_the_next_conduction_band_of_its_spin_eV": 0.01, "hole_mass_mₑ": 19, "hole_masses_by_direction_mₑ": {"in the ab plane": 16, "along c": 25}, "hole_density_of_states_mass_mₑ": 9.7, "effective_density_of_valence_states_at_300_K_per_cm3": 7.5e+20, "distance_to_the_next_valence_band_of_its_spin_eV": 0.55}, "structure": {"cell": {"a": 7.98, "c": 4.13}, "sites": [["Cs", "1a", 0, 0, 0], ["Np", "3g", 0.5, 0, 0.5], ["O", "3f", 0.5, 0, 0], ["O", "6m", 0.2065, 0.413, 0.5]], "relaxed_in": "r²SCAN", "starting_structure": "a calculated one from the Alexandria database"}, "ground_state": {"method": "r²SCAN", "program": "dft", "energy_above_hull_meV_per_atom": 7, "magnetic_order": "antiferromagnetic", "kind_of_order_is_decided_in_this_method": false}, "notes_on_the_results": {"notes": ["Spin–orbit coupling, which is left out, takes much of r²SCAN's gap, so the real masses may be far from these, and even several times lighter.", "The gap of these bands, 0.55 eV, is well under HSE06's, 2.44, so their edges may be other states than the real ones, or have other shapes.", "The magnetic cell is twice as large as the crystal's primitive cell. That folds the bands, so the next band can be the same one, brought from another wavevector.", "The remaining notes are on the crystal's structure and ground state.", "The magnetic order is undecided, since the lowest states are too close to rank with confidence.", "In its magnetic order, a distortion strains the crystal by up to 0.7% and shifts atoms by up to 0.07 Å, which is averaged out in the structure that is given."], "on_the_method": {"known_error": "We have no test on magnets or on bands as narrow as its holes', whose masses depend strongly on the functional, and whose real carriers often hop as small polarons."}}, "run_times": {"this_property": ["r²SCAN single point with band energies, 5 runs (26 atoms, 96 k-points, spin-polarised): from 97 s (bands at 27 k-points) to 14 min (bands at 320 k-points) on 16 vCPUs (Intel Xeon), summing to 40 min.", "BoltzTraP2, band interpolation and Boltzmann transport (26 atoms, 22 bands, 408 irreducible k-points): 7 s on 4 vCPUs (AMD EPYC).", "Together these used 11 vCPU-hours."]}}